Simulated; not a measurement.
{"material": "amorphous Ga₀.₇Al₀.₃O₁.₅ on 4H-SiC", "family": "amorphous insulators on GaN and silicon carbide", "design": {"channel": "4H-SiC", "host": "Ga", "guest": "Al", "share": 0.3, "nitrogen": 0}, "what": "one periodic stack of amorphous Ga₀.₇Al₀.₃O₁.₅ and 4H-SiC(0001), with two interfaces", "formula": "Al14Ga32C120H24O81Si120", "method": "Quenched from the melt with the learned potential PET-MAD, and partly relaxed in r²SCAN with the channel's inner planes held. The barriers use this stack's line-up, HSE06 edges for the channel, and dielectric-dependent PBE0 edges for the vibrating glass. The channel is two mirrored halves, whose backs are capped with hydrogen and face each other across a gap.", "check_against_measurements": {"summary": "Barriers for holes were compared with 18 photoemission values from three groups, mostly of simple oxides on GaN. A change of insulator within one group's values was 0.63 eV off, against 1.03 eV for predicting no change, but among the metal oxides alone it was hardly better than predicting no change. Barriers for electrons failed the same check (1.6 eV off, no better than no change), and oxynitrides, the interface's own dipole and the other properties are unchecked.", "properties": {"barrier for holes": {"bar": "missed, with an error in a change of 0.63 eV, where 0.5 was allowed and predicting no change gives 1.03", "least_change_taken_as_resolved": "0.65 eV"}}, "failed": {"barrier for electrons": "an error in a change of 1.63 eV, against a bar of 0.50 and 1.60 for predicting no change"}}, "known_limit": "Against 12 measured cases on GaN and SiC, ten of this method's conduction edges were within about 0.8 eV, as often high as low. MgO's was about 3 eV too low, and that of an oxide of Al and Ti 1.5 eV too high. So a change in the barrier for electrons between insulators was no better than predicting none.", "caveats": ["By our own rule, a cell is partly crystallised if its cations' strongest Bragg peak is over half a perfect crystal's. Glassy ones have 0.15 to 0.4 of it, and some lie between.", "The hybrid's gaps of these glasses can miss those of real films by about 2 eV either way. Silica's is 9.9 eV against a measured 8.9 (Afanas'ev and Stesmans, 2000), and MgO's barriers on GaN are 2.3 eV for holes and 0.1 for electrons, against a measured 1.2 and 2.8 (Supardan and colleagues, 2019)."], "quench_ps": 13.8, "partly_crystallised": false, "strongest_bragg_peak_of_the_cations": 0.272, "barriers_ev": {"electrons": -0.628, "holes": 2.867}, "r2scan_gap_at_one_k_point_ev": 1.359, "largest_force_left_ev_angstrom": 0.549, "structure_from_learned_potential": {"lattice_angstrom": [[9.228, 5.328, 0.0], [-9.228, 5.328, 0.0], [0.0, 0.0, 44.913]], "sites_fractional": [["Si", 0.9984, 0.5046, 0.6103], ["Si", 0.167, 0.8385, 0.6086], ["Si", 0.9998, 0.0012, 0.6108], ["Si", 0.1621, 0.3328, 0.6103], ["Si", 0.3325, 0.6705, 0.6092], ["Si", 0.3318, 0.1711, 0.6094], ["Si", 0.4956, 0.5025, 0.6107], ["Si", 0.6625, 0.8344, 0.6112], ["Si", 0.5015, 0.004, 0.6108], ["Si", 0.6606, 0.3333, 0.6114], ["Si", 0.8324, 0.6688, 0.6095], ["Si", 0.8305, 0.1653, 0.6109], ["C", 0.1662, 0.6706, 0.5954], ["C", 0.3351, 0.0049, 0.5964], ["C", 0.1642, 0.1678, 0.5958], ["C", 0.3292, 0.501, 0.5963], ["C", 0.499, 0.8366, 0.596], ["C", 0.4971, 0.3371, 0.5961], ["C", 0.6631, 0.6681, 0.5969], ["C", 0.8319, 0.9992, 0.597], ["C", 0.6667, 0.1689, 0.5965], ["C", 0.8295, 0.4995, 0.5966], ["C", 0.0001, 0.8366, 0.5957], ["C", 0.9965, 0.3341, 0.5972], ["Si", 0.1666, 0.6673, 0.5538], ["Si", 0.3341, 0.001, 0.5542], ["Si", 0.1662, 0.1668, 0.5541], ["Si", 0.3325, 0.4998, 0.5543], ["Si", 0.5, 0.8342, 0.5542], ["Si", 0.4996, 0.3343, 0.5543], ["Si", 0.6657, 0.6668, 0.5545], ["Si", 0.8329, 0.9995, 0.5546], ["Si", 0.6669, 0.1671, 0.5545], ["Si", 0.8323, 0.4993, 0.5545], ["Si", 0.0, 0.8342, 0.554], ["Si", 0.9991, 0.3332, 0.5546], ["C", 0.1667, 0.5, 0.5402], ["C", 0.3333, 0.8333, 0.5402], ["C", 0.1667, 1.0, 0.5402], ["C", 0.3333, 0.3333, 0.5402], ["C", 0.5, 0.6667, 0.5402], ["C", 0.5, 0.1667, 0.5402], ["C", 0.6667, 0.5, 0.5402], ["C", 0.8333, 0.8333, 0.5402], ["C", 0.6667, 1.0, 0.5402], ["C", 0.8333, 0.3333, 0.5402], ["C", 0.0, 0.6667, 0.5402], ["C", 0.0, 0.1667, 0.5402], ["Si", 0.1667, 0.5, 0.498], ["Si", 0.3333, 0.8333, 0.498], ["Si", 0.1667, 1.0, 0.498], ["Si", 0.3333, 0.3333, 0.498], ["Si", 0.5, 0.6667, 0.498], ["Si", 0.5, 0.1667, 0.498], ["Si", 0.6667, 0.5, 0.498], ["Si", 0.8333, 0.8333, 0.498], ["Si", 0.6667, 1.0, 0.498], ["Si", 0.8333, 0.3333, 0.498], ["Si", 0.0, 0.6667, 0.498], ["Si", 0.0, 0.1667, 0.498], ["C", 0.1667, 0.6667, 0.484], ["C", 0.3333, 0.0, 0.484], ["C", 0.1667, 0.1667, 0.484], ["C", 0.3333, 0.5, 0.484], ["C", 0.5, 0.8333, 0.484], ["C", 0.5, 0.3333, 0.484], ["C", 0.6667, 0.6667, 0.484], ["C", 0.8333, 0.0, 0.484], ["C", 0.6667, 0.1667, 0.484], ["C", 0.8333, 0.5, 0.484], ["C", 0.0, 0.8333, 0.484], ["C", 0.0, 0.3333, 0.484], ["Si", 0.1667, 0.6667, 0.442], ["Si", 0.3333, 0.0, 0.442], ["Si", 0.1667, 0.1667, 0.442], ["Si", 0.3333, 0.5, 0.442], ["Si", 0.5, 0.8333, 0.442], ["Si", 0.5, 0.3333, 0.442], ["Si", 0.6667, 0.6667, 0.442], ["Si", 0.8333, 0.0, 0.442], ["Si", 0.6667, 0.1667, 0.442], ["Si", 0.8333, 0.5, 0.442], ["Si", 0.0, 0.8333, 0.442], ["Si", 0.0, 0.3333, 0.442], ["C", 1.0, 0.5, 0.4281], ["C", 0.1667, 0.8333, 0.4281], ["C", 0.0, 0.0, 0.4281], ["C", 0.1667, 0.3333, 0.4281], ["C", 0.3333, 0.6667, 0.4281], ["C", 0.3333, 0.1667, 0.4281], ["C", 0.5, 0.5, 0.4281], ["C", 0.6667, 0.8333, 0.4281], ["C", 0.5, 1.0, 0.4281], ["C", 0.6667, 0.3333, 0.4281], ["C", 0.8333, 0.6667, 0.4281], ["C", 0.8333, 0.1667, 0.4281], ["Si", 1.0, 0.5, 0.3859], ["Si", 0.1667, 0.8333, 0.3859], ["Si", 0.0, 0.0, 0.3859], ["Si", 0.1667, 0.3333, 0.3859], ["Si", 0.3333, 0.6667, 0.3859], ["Si", 0.3333, 0.1667, 0.3859], ["Si", 0.5, 0.5, 0.3859], ["Si", 0.6667, 0.8333, 0.3859], ["Si", 0.5, 1.0, 0.3859], ["Si", 0.6667, 0.3333, 0.3859], ["Si", 0.8333, 0.6667, 0.3859], ["Si", 0.8333, 0.1667, 0.3859], ["C", 0.1667, 0.6667, 0.3719], ["C", 0.3333, 0.0, 0.3719], ["C", 0.1667, 0.1667, 0.3719], ["C", 0.3333, 0.5, 0.3719], ["C", 0.5, 0.8333, 0.3719], ["C", 0.5, 0.3333, 0.3719], ["C", 0.6667, 0.6667, 0.3719], ["C", 0.8333, 0.0, 0.3719], ["C", 0.6667, 0.1667, 0.3719], ["C", 0.8333, 0.5, 0.3719], ["C", 0.0, 0.8333, 0.3719], ["C", 0.0, 0.3333, 0.3719], ["H", 0.1667, 0.6667, 0.3481], ["H", 0.3333, 0.0, 0.3481], ["H", 0.1667, 0.1667, 0.3481], ["H", 0.3333, 0.5, 0.3481], ["H", 0.5, 0.8333, 0.3481], ["H", 0.5, 0.3333, 0.3481], ["H", 0.6667, 0.6667, 0.3481], ["H", 0.8333, 0.0, 0.3481], ["H", 0.6667, 0.1667, 0.3481], ["H", 0.8333, 0.5, 0.3481], ["H", 0.0, 0.8333, 0.3481], ["H", 0.0, 0.3333, 0.3481], ["Si", 0.0018, 0.5019, 0.9998], ["Si", 0.1696, 0.8378, 0.9995], ["Si", 0.0019, 0.0046, 1.0], ["Si", 0.1686, 0.3352, 0.9988], ["Si", 0.3309, 0.6663, 0.998], ["Si", 0.3435, 0.1718, 0.9977], ["Si", 0.5088, 0.504, 0.9987], ["Si", 0.6673, 0.8355, 0.0], ["Si", 0.499, 0.999, 0.9996], ["Si", 0.6672, 0.3357, 0.0002], ["Si", 0.834, 0.6715, 0.9998], ["Si", 0.8354, 0.1697, 0.9998], ["C", 0.1671, 0.6693, 0.0135], ["C", 0.3344, 0.0019, 0.0139], ["C", 0.1714, 0.1696, 0.0123], ["C", 0.3367, 0.5021, 0.0122], ["C", 0.4978, 0.8319, 0.0134], ["C", 0.5034, 0.3365, 0.0145], ["C", 0.6702, 0.6709, 0.0146], ["C", 0.8356, 0.0037, 0.014], ["C", 0.6674, 0.1677, 0.0133], ["C", 0.8352, 0.5035, 0.0131], ["C", 0.002, 0.837, 0.0134], ["C", 0.0021, 0.3358, 0.0142], ["Si", 0.1671, 0.6673, 0.0557], ["Si", 0.3334, 0.0004, 0.0557], ["Si", 0.168, 0.1675, 0.0552], ["Si", 0.3341, 0.5005, 0.055], ["Si", 0.4989, 0.8325, 0.0555], ["Si", 0.5003, 0.3337, 0.0558], ["Si", 0.6671, 0.6671, 0.056], ["Si", 0.8338, 0.0008, 0.0559], ["Si", 0.6665, 0.1667, 0.0557], ["Si", 0.8335, 0.5006, 0.0557], ["Si", 0.0003, 0.834, 0.0558], ["Si", 0.0005, 0.3337, 0.0559], ["C", 0.1667, 0.5, 0.07], ["C", 0.3333, 0.8333, 0.07], ["C", 0.1667, 1.0, 0.07], ["C", 0.3333, 0.3333, 0.07], ["C", 0.5, 0.6667, 0.07], ["C", 0.5, 0.1667, 0.07], ["C", 0.6667, 0.5, 0.07], ["C", 0.8333, 0.8333, 0.07], ["C", 0.6667, 1.0, 0.07], ["C", 0.8333, 0.3333, 0.07], ["C", 0.0, 0.6667, 0.07], ["C", 0.0, 0.1667, 0.07], ["Si", 0.1667, 0.5, 0.1121], ["Si", 0.3333, 0.8333, 0.1121], ["Si", 0.1667, 1.0, 0.1121], ["Si", 0.3333, 0.3333, 0.1121], ["Si", 0.5, 0.6667, 0.1121], ["Si", 0.5, 0.1667, 0.1121], ["Si", 0.6667, 0.5, 0.1121], ["Si", 0.8333, 0.8333, 0.1121], ["Si", 0.6667, 1.0, 0.1121], ["Si", 0.8333, 0.3333, 0.1121], ["Si", 0.0, 0.6667, 0.1121], ["Si", 0.0, 0.1667, 0.1121], ["C", 0.1667, 0.6667, 0.1262], ["C", 0.3333, 0.0, 0.1262], ["C", 0.1667, 0.1667, 0.1262], ["C", 0.3333, 0.5, 0.1262], ["C", 0.5, 0.8333, 0.1262], ["C", 0.5, 0.3333, 0.1262], ["C", 0.6667, 0.6667, 0.1262], ["C", 0.8333, 0.0, 0.1262], ["C", 0.6667, 0.1667, 0.1262], ["C", 0.8333, 0.5, 0.1262], ["C", 0.0, 0.8333, 0.1262], ["C", 0.0, 0.3333, 0.1262], ["Si", 0.1667, 0.6667, 0.1682], ["Si", 0.3333, 0.0, 0.1682], ["Si", 0.1667, 0.1667, 0.1682], ["Si", 0.3333, 0.5, 0.1682], ["Si", 0.5, 0.8333, 0.1682], ["Si", 0.5, 0.3333, 0.1682], ["Si", 0.6667, 0.6667, 0.1682], ["Si", 0.8333, 0.0, 0.1682], ["Si", 0.6667, 0.1667, 0.1682], ["Si", 0.8333, 0.5, 0.1682], ["Si", 0.0, 0.8333, 0.1682], ["Si", 0.0, 0.3333, 0.1682], ["C", 1.0, 0.5, 0.1821], ["C", 0.1667, 0.8333, 0.1821], ["C", 0.0, 0.0, 0.1821], ["C", 0.1667, 0.3333, 0.1821], ["C", 0.3333, 0.6667, 0.1821], ["C", 0.3333, 0.1667, 0.1821], ["C", 0.5, 0.5, 0.1821], ["C", 0.6667, 0.8333, 0.1821], ["C", 0.5, 1.0, 0.1821], ["C", 0.6667, 0.3333, 0.1821], ["C", 0.8333, 0.6667, 0.1821], ["C", 0.8333, 0.1667, 0.1821], ["Si", 1.0, 0.5, 0.2242], ["Si", 0.1667, 0.8333, 0.2242], ["Si", 0.0, 0.0, 0.2242], ["Si", 0.1667, 0.3333, 0.2242], ["Si", 0.3333, 0.6667, 0.2242], ["Si", 0.3333, 0.1667, 0.2242], ["Si", 0.5, 0.5, 0.2242], ["Si", 0.6667, 0.8333, 0.2242], ["Si", 0.5, 1.0, 0.2242], ["Si", 0.6667, 0.3333, 0.2242], ["Si", 0.8333, 0.6667, 0.2242], ["Si", 0.8333, 0.1667, 0.2242], ["C", 0.1667, 0.6667, 0.2383], ["C", 0.3333, 0.0, 0.2383], ["C", 0.1667, 0.1667, 0.2383], ["C", 0.3333, 0.5, 0.2383], ["C", 0.5, 0.8333, 0.2383], ["C", 0.5, 0.3333, 0.2383], ["C", 0.6667, 0.6667, 0.2383], ["C", 0.8333, 0.0, 0.2383], ["C", 0.6667, 0.1667, 0.2383], ["C", 0.8333, 0.5, 0.2383], ["C", 0.0, 0.8333, 0.2383], ["C", 0.0, 0.3333, 0.2383], ["H", 0.1667, 0.6667, 0.2621], ["H", 0.3333, 0.0, 0.2621], ["H", 0.1667, 0.1667, 0.2621], ["H", 0.3333, 0.5, 0.2621], ["H", 0.5, 0.8333, 0.2621], ["H", 0.5, 0.3333, 0.2621], ["H", 0.6667, 0.6667, 0.2621], ["H", 0.8333, 0.0, 0.2621], ["H", 0.6667, 0.1667, 0.2621], ["H", 0.8333, 0.5, 0.2621], ["H", 0.0, 0.8333, 0.2621], ["H", 0.0, 0.3333, 0.2621], ["O", 0.1743, 0.8416, 0.6459], ["O", 0.6638, 0.6643, 0.6959], ["O", 0.261, 0.5076, 0.9063], ["O", 0.0193, 0.8643, 0.9082], ["O", 0.0572, 0.4494, 0.7974], ["Ga", 0.322, 0.9959, 0.7705], ["Ga", 0.6545, 0.3957, 0.8204], ["Ga", 0.3501, 0.6866, 0.8872], ["O", 0.2913, 0.3067, 0.7513], ["O", 0.5219, 0.8496, 0.6945], ["O", 0.6832, 0.2309, 0.9134], ["O", 0.7773, 0.8219, 0.8575], ["Al", 0.5144, 0.2153, 0.9362], ["Ga", 0.455, 0.067, 0.8761], ["O", 0.8148, 0.9813, 0.9124], ["Ga", 0.6374, 0.8793, 0.8438], ["O", 0.4953, 0.6867, 0.8616], ["Al", 0.1571, 0.486, 0.7066], ["O", 0.403, 0.05, 0.9146], ["O", 0.0526, 0.1784, 0.7915], ["O", 0.0827, 0.159, 0.9053], ["O", 0.128, 0.4714, 0.745], ["O", 0.1588, 0.1748, 0.6933], ["Ga", 0.122, 0.3335, 0.8903], ["O", 0.8159, 0.3397, 0.7438], ["O", 0.505, 0.8226, 0.8086], ["O", 0.3026, 0.6557, 0.9613], ["O", 0.3724, 0.1812, 0.9626], ["O", 0.6703, 0.8411, 0.9647], ["O", 0.489, 0.8213, 0.9141], ["Ga", 0.6229, 0.6344, 0.876], ["Ga", 0.0199, 0.0027, 0.7732], ["Ga", 0.4988, 0.1719, 0.672], ["Ga", 0.8354, 0.7078, 0.8312], ["O", 0.1729, 0.0106, 0.7514], ["Al", 0.1727, 0.6828, 0.6601], ["O", 0.9851, 0.3396, 0.6939], ["O", 0.8438, 0.6863, 0.9625], ["Al", 0.816, 0.3372, 0.7028], ["O", 0.9734, 0.657, 0.7524], ["O", 0.0962, 0.3324, 0.8493], ["Ga", 0.1187, 0.7728, 0.7249], ["O", 0.8419, 0.1771, 0.9632], ["Al", 0.3618, 0.8303, 0.8285], ["Ga", 0.4548, 0.4026, 0.7751], ["O", 0.1609, 0.6549, 0.6988], ["Ga", 0.8446, 0.6838, 0.6834], ["O", 0.2837, 0.9193, 0.8078], ["Al", 0.9988, 0.1595, 0.8306], ["O", 0.8255, 0.5212, 0.9167], ["O", 0.6996, 0.2489, 0.8024], ["Ga", 0.9614, 0.1436, 0.9381], ["Ga", 0.0641, 0.4906, 0.8376], ["O", 0.1549, 0.3184, 0.6469], ["Ga", 0.6982, 0.386, 0.8884], ["O", 0.4555, 0.3224, 0.6977], ["Ga", 0.8408, 0.3629, 0.9367], ["Ga", 0.9838, 0.1689, 0.6754], ["O", 0.0506, 0.0472, 0.8491], ["Ga", 0.5021, 0.6773, 0.674], ["O", 0.0254, 0.828, 0.6969], ["O", 0.6882, 0.7076, 0.7997], ["O", 0.4763, 0.5063, 0.6475], ["O", 0.4924, 0.9954, 0.9636], ["Al", 0.0044, 0.8426, 0.9473], ["O", 0.2592, 0.9632, 0.8636], ["O", 0.3282, 0.6789, 0.6461], ["Ga", 0.3186, 0.3492, 0.6713], ["Al", 0.7494, 0.2214, 0.8384], ["O", 0.012, 0.0087, 0.6477], ["Al", 0.1223, 0.8116, 0.8855], ["O", 0.3209, 0.0441, 0.6961], ["O", 0.6901, 0.5276, 0.8559], ["O", 0.4718, 0.3246, 0.8085], ["O", 0.6367, 0.3221, 0.6468], ["O", 0.826, 0.1448, 0.6476], ["Ga", 0.9499, 0.9737, 0.8867], ["O", 0.8765, 0.3972, 0.8512], ["O", 0.9982, 0.9987, 0.9624], ["Ga", 0.6557, 0.1903, 0.763], ["O", 0.8038, 0.0876, 0.837], ["Ga", 0.1312, 0.9317, 0.8324], ["O", 0.5458, 0.3752, 0.9131], ["O", 0.5401, 0.5136, 0.9638], ["O", 0.0084, 0.752, 0.8528], ["O", 0.6426, 0.0213, 0.7484], ["O", 0.0188, 0.5313, 0.6459], ["Ga", 0.4689, 0.8614, 0.7329], ["Al", 0.6512, 0.8331, 0.9273], ["Ga", 0.1565, 0.9971, 0.6715], ["O", 0.3751, 0.5224, 0.7869], ["O", 0.2974, 0.841, 0.7458], ["O", 0.9893, 0.8678, 0.8023], ["O", 0.006, 0.495, 0.9628], ["Al", 0.1609, 0.4888, 0.9426], ["O", 0.8614, 0.8697, 0.7509], ["Al", 0.6728, 0.5351, 0.937], ["O", 0.1553, 0.3366, 0.9623], ["Ga", 0.3617, 0.8723, 0.9356], ["O", 0.4713, 0.1614, 0.7549], ["O", 0.7891, 0.4944, 0.6988], ["Ga", 0.6146, 0.4841, 0.7124], ["Ga", 0.2959, 0.1726, 0.7239], ["O", 0.6434, 0.8372, 0.6477], ["O", 0.6735, 0.3413, 0.9633], ["O", 0.5523, 0.7543, 0.7479], ["Ga", 0.8041, 0.6727, 0.7706], ["O", 0.1609, 0.8426, 0.9622], ["O", 0.5144, 0.0161, 0.6475], ["Ga", 0.1831, 0.386, 0.7748], ["O", 0.3284, 0.1721, 0.6465], ["O", 0.8128, 0.0198, 0.6966], ["Al", 0.5284, 0.7003, 0.7861], ["O", 0.6288, 0.5117, 0.7529], ["Ga", 0.7354, 0.914, 0.7314], ["Al", 0.6615, 0.0114, 0.6723], ["O", 0.6634, 0.6773, 0.9148], ["O", 0.6584, 0.1714, 0.6925], ["O", 0.8409, 0.6826, 0.6445], ["O", 0.9984, 0.348, 0.9187], ["O", 0.5001, 0.9424, 0.8552], ["O", 0.6025, 0.2356, 0.8568], ["O", 0.8188, 0.5592, 0.8029], ["Ga", 0.9734, 0.4883, 0.7649], ["O", 0.2202, 0.7477, 0.9057], ["O", 0.3255, 0.5102, 0.6931], ["O", 0.2328, 0.6656, 0.847]]}, "structure_after_r2scan": {"lattice_angstrom": [[9.228, 5.328, 0.0], [-9.228, 5.328, 0.0], [0.0, 0.0, 44.913]], "sites_fractional": [["Si", 0.9961, 0.5005, 0.6104], ["Si", 0.1664, 0.8355, 0.6085], ["Si", 0.9997, 0.9981, 0.6108], ["Si", 0.162, 0.3291, 0.6106], ["Si", 0.3302, 0.6666, 0.608], ["Si", 0.3313, 0.1677, 0.6095], ["Si", 0.496, 0.5001, 0.6105], ["Si", 0.6614, 0.8302, 0.6107], ["Si", 0.5012, 1.0, 0.6107], ["Si", 0.6602, 0.3289, 0.6118], ["Si", 0.831, 0.6652, 0.6098], ["Si", 0.83, 0.161, 0.6113], ["C", 0.1642, 0.667, 0.5954], ["C", 0.3347, 0.0018, 0.5965], ["C", 0.164, 0.1648, 0.5959], ["C", 0.3288, 0.498, 0.5964], ["C", 0.4979, 0.833, 0.5958], ["C", 0.4972, 0.3343, 0.5966], ["C", 0.6633, 0.6654, 0.5968], ["C", 0.8315, 0.9961, 0.5972], ["C", 0.6666, 0.1656, 0.5968], ["C", 0.8283, 0.4964, 0.5969], ["C", 0.999, 0.833, 0.5961], ["C", 0.9961, 0.3311, 0.5978], ["Si", 0.1661, 0.6668, 0.5536], ["Si", 0.334, 0.0006, 0.5541], ["Si", 0.1661, 0.1663, 0.5541], ["Si", 0.3324, 0.4991, 0.5541], ["Si", 0.4999, 0.8337, 0.5539], ["Si", 0.4997, 0.3339, 0.5543], ["Si", 0.6657, 0.6663, 0.5544], ["Si", 0.8329, 0.9989, 0.5546], ["Si", 0.667, 0.1667, 0.5546], ["Si", 0.8319, 0.4986, 0.5546], ["Si", 0.9998, 0.8336, 0.554], ["Si", 0.9987, 0.3325, 0.5547], ["C", 0.1667, 0.5, 0.5402], ["C", 0.3333, 0.8333, 0.5402], ["C", 0.1667, 1.0, 0.5402], ["C", 0.3333, 0.3333, 0.5402], ["C", 0.5, 0.6667, 0.5402], ["C", 0.5, 0.1667, 0.5402], ["C", 0.6667, 0.5, 0.5402], ["C", 0.8333, 0.8333, 0.5402], ["C", 0.6667, 1.0, 0.5402], ["C", 0.8333, 0.3333, 0.5402], ["C", 0.0, 0.6667, 0.5402], ["C", 0.0, 0.1667, 0.5402], ["Si", 0.1667, 0.5, 0.498], ["Si", 0.3333, 0.8333, 0.498], ["Si", 0.1667, 1.0, 0.498], ["Si", 0.3333, 0.3333, 0.498], ["Si", 0.5, 0.6667, 0.498], ["Si", 0.5, 0.1667, 0.498], ["Si", 0.6667, 0.5, 0.498], ["Si", 0.8333, 0.8333, 0.498], ["Si", 0.6667, 1.0, 0.498], ["Si", 0.8333, 0.3333, 0.498], ["Si", 0.0, 0.6667, 0.498], ["Si", 0.0, 0.1667, 0.498], ["C", 0.1667, 0.6667, 0.484], ["C", 0.3333, 0.0, 0.484], ["C", 0.1667, 0.1667, 0.484], ["C", 0.3333, 0.5, 0.484], ["C", 0.5, 0.8333, 0.484], ["C", 0.5, 0.3333, 0.484], ["C", 0.6667, 0.6667, 0.484], ["C", 0.8333, 0.0, 0.484], ["C", 0.6667, 0.1667, 0.484], ["C", 0.8333, 0.5, 0.484], ["C", 0.0, 0.8333, 0.484], ["C", 0.0, 0.3333, 0.484], ["Si", 0.1667, 0.6667, 0.442], ["Si", 0.3333, 0.0, 0.442], ["Si", 0.1667, 0.1667, 0.442], ["Si", 0.3333, 0.5, 0.442], ["Si", 0.5, 0.8333, 0.442], ["Si", 0.5, 0.3333, 0.442], ["Si", 0.6667, 0.6667, 0.442], ["Si", 0.8333, 0.0, 0.442], ["Si", 0.6667, 0.1667, 0.442], ["Si", 0.8333, 0.5, 0.442], ["Si", 0.0, 0.8333, 0.442], ["Si", 0.0, 0.3333, 0.442], ["C", 1.0, 0.5, 0.4281], ["C", 0.1667, 0.8333, 0.4281], ["C", 0.0, 0.0, 0.4281], ["C", 0.1667, 0.3333, 0.4281], ["C", 0.3333, 0.6667, 0.4281], ["C", 0.3333, 0.1667, 0.4281], ["C", 0.5, 0.5, 0.4281], ["C", 0.6667, 0.8333, 0.4281], ["C", 0.5, 1.0, 0.4281], ["C", 0.6667, 0.3333, 0.4281], ["C", 0.8333, 0.6667, 0.4281], ["C", 0.8333, 0.1667, 0.4281], ["Si", 1.0, 0.5, 0.3859], ["Si", 0.1667, 0.8333, 0.3859], ["Si", 0.0, 0.0, 0.3859], ["Si", 0.1667, 0.3333, 0.3859], ["Si", 0.3333, 0.6667, 0.3859], ["Si", 0.3333, 0.1667, 0.3859], ["Si", 0.5, 0.5, 0.3859], ["Si", 0.6667, 0.8333, 0.3859], ["Si", 0.5, 1.0, 0.3859], ["Si", 0.6667, 0.3333, 0.3859], ["Si", 0.8333, 0.6667, 0.3859], ["Si", 0.8333, 0.1667, 0.3859], ["C", 0.1667, 0.6667, 0.3719], ["C", 0.3333, 0.0, 0.3719], ["C", 0.1667, 0.1667, 0.3719], ["C", 0.3333, 0.5, 0.3719], ["C", 0.5, 0.8333, 0.3719], ["C", 0.5, 0.3333, 0.3719], ["C", 0.6667, 0.6667, 0.3719], ["C", 0.8333, 0.0, 0.3719], ["C", 0.6667, 0.1667, 0.3719], ["C", 0.8333, 0.5, 0.3719], ["C", 0.0, 0.8333, 0.3719], ["C", 0.0, 0.3333, 0.3719], ["H", 0.1667, 0.6667, 0.3481], ["H", 0.3333, 0.0, 0.3481], ["H", 0.1667, 0.1667, 0.3481], ["H", 0.3333, 0.5, 0.3481], ["H", 0.5, 0.8333, 0.3481], ["H", 0.5, 0.3333, 0.3481], ["H", 0.6667, 0.6667, 0.3481], ["H", 0.8333, 0.0, 0.3481], ["H", 0.6667, 0.1667, 0.3481], ["H", 0.8333, 0.5, 0.3481], ["H", 0.0, 0.8333, 0.3481], ["H", 0.0, 0.3333, 0.3481], ["Si", 0.0024, 0.4993, 0.0003], ["Si", 0.17, 0.8352, 0.0001], ["Si", 0.002, 0.0017, 0.0005], ["Si", 0.1689, 0.3327, 0.9994], ["Si", 0.3315, 0.665, 0.9986], ["Si", 0.343, 0.169, 0.9982], ["Si", 0.5091, 0.5016, 0.999], ["Si", 0.6677, 0.8331, 0.0003], ["Si", 0.4998, 0.9982, 0.0], ["Si", 0.6675, 0.3337, 0.0009], ["Si", 0.8343, 0.6685, 0.0003], ["Si", 0.836, 0.1674, 0.0004], ["C", 0.1674, 0.6672, 0.0137], ["C", 0.3348, 0.9999, 0.0141], ["C", 0.1714, 0.1672, 0.0124], ["C", 0.3373, 0.5006, 0.0121], ["C", 0.4988, 0.8309, 0.0133], ["C", 0.503, 0.3343, 0.0146], ["C", 0.6703, 0.669, 0.0146], ["C", 0.8356, 0.0012, 0.014], ["C", 0.6681, 0.1661, 0.0135], ["C", 0.8359, 0.5013, 0.0134], ["C", 0.0023, 0.8347, 0.0136], ["C", 0.0025, 0.3336, 0.0145], ["Si", 0.1669, 0.6668, 0.0558], ["Si", 0.3334, 0.0, 0.0558], ["Si", 0.1679, 0.167, 0.0553], ["Si", 0.3342, 0.5003, 0.0551], ["Si", 0.4989, 0.8322, 0.0556], ["Si", 0.5002, 0.3333, 0.056], ["Si", 0.6672, 0.6669, 0.0561], ["Si", 0.8338, 0.0003, 0.056], ["Si", 0.6666, 0.1663, 0.0559], ["Si", 0.8336, 0.5002, 0.0559], ["Si", 0.0003, 0.8336, 0.056], ["Si", 0.0004, 0.3333, 0.0561], ["C", 0.1667, 0.5, 0.07], ["C", 0.3333, 0.8333, 0.07], ["C", 0.1667, 1.0, 0.07], ["C", 0.3333, 0.3333, 0.07], ["C", 0.5, 0.6667, 0.07], ["C", 0.5, 0.1667, 0.07], ["C", 0.6667, 0.5, 0.07], ["C", 0.8333, 0.8333, 0.07], ["C", 0.6667, 1.0, 0.07], ["C", 0.8333, 0.3333, 0.07], ["C", 0.0, 0.6667, 0.07], ["C", 0.0, 0.1667, 0.07], ["Si", 0.1667, 0.5, 0.1121], ["Si", 0.3333, 0.8333, 0.1121], ["Si", 0.1667, 1.0, 0.1121], ["Si", 0.3333, 0.3333, 0.1121], ["Si", 0.5, 0.6667, 0.1121], ["Si", 0.5, 0.1667, 0.1121], ["Si", 0.6667, 0.5, 0.1121], ["Si", 0.8333, 0.8333, 0.1121], ["Si", 0.6667, 1.0, 0.1121], ["Si", 0.8333, 0.3333, 0.1121], ["Si", 0.0, 0.6667, 0.1121], ["Si", 0.0, 0.1667, 0.1121], ["C", 0.1667, 0.6667, 0.1262], ["C", 0.3333, 0.0, 0.1262], ["C", 0.1667, 0.1667, 0.1262], ["C", 0.3333, 0.5, 0.1262], ["C", 0.5, 0.8333, 0.1262], ["C", 0.5, 0.3333, 0.1262], ["C", 0.6667, 0.6667, 0.1262], ["C", 0.8333, 0.0, 0.1262], ["C", 0.6667, 0.1667, 0.1262], ["C", 0.8333, 0.5, 0.1262], ["C", 0.0, 0.8333, 0.1262], ["C", 0.0, 0.3333, 0.1262], ["Si", 0.1667, 0.6667, 0.1682], ["Si", 0.3333, 0.0, 0.1682], ["Si", 0.1667, 0.1667, 0.1682], ["Si", 0.3333, 0.5, 0.1682], ["Si", 0.5, 0.8333, 0.1682], ["Si", 0.5, 0.3333, 0.1682], ["Si", 0.6667, 0.6667, 0.1682], ["Si", 0.8333, 0.0, 0.1682], ["Si", 0.6667, 0.1667, 0.1682], ["Si", 0.8333, 0.5, 0.1682], ["Si", 0.0, 0.8333, 0.1682], ["Si", 0.0, 0.3333, 0.1682], ["C", 1.0, 0.5, 0.1821], ["C", 0.1667, 0.8333, 0.1821], ["C", 0.0, 0.0, 0.1821], ["C", 0.1667, 0.3333, 0.1821], ["C", 0.3333, 0.6667, 0.1821], ["C", 0.3333, 0.1667, 0.1821], ["C", 0.5, 0.5, 0.1821], ["C", 0.6667, 0.8333, 0.1821], ["C", 0.5, 1.0, 0.1821], ["C", 0.6667, 0.3333, 0.1821], ["C", 0.8333, 0.6667, 0.1821], ["C", 0.8333, 0.1667, 0.1821], ["Si", 1.0, 0.5, 0.2242], ["Si", 0.1667, 0.8333, 0.2242], ["Si", 0.0, 0.0, 0.2242], ["Si", 0.1667, 0.3333, 0.2242], ["Si", 0.3333, 0.6667, 0.2242], ["Si", 0.3333, 0.1667, 0.2242], ["Si", 0.5, 0.5, 0.2242], ["Si", 0.6667, 0.8333, 0.2242], ["Si", 0.5, 1.0, 0.2242], ["Si", 0.6667, 0.3333, 0.2242], ["Si", 0.8333, 0.6667, 0.2242], ["Si", 0.8333, 0.1667, 0.2242], ["C", 0.1667, 0.6667, 0.2383], ["C", 0.3333, 0.0, 0.2383], ["C", 0.1667, 0.1667, 0.2383], ["C", 0.3333, 0.5, 0.2383], ["C", 0.5, 0.8333, 0.2383], ["C", 0.5, 0.3333, 0.2383], ["C", 0.6667, 0.6667, 0.2383], ["C", 0.8333, 0.0, 0.2383], ["C", 0.6667, 0.1667, 0.2383], ["C", 0.8333, 0.5, 0.2383], ["C", 0.0, 0.8333, 0.2383], ["C", 0.0, 0.3333, 0.2383], ["H", 0.1667, 0.6667, 0.2621], ["H", 0.3333, 0.0, 0.2621], ["H", 0.1667, 0.1667, 0.2621], ["H", 0.3333, 0.5, 0.2621], ["H", 0.5, 0.8333, 0.2621], ["H", 0.5, 0.3333, 0.2621], ["H", 0.6667, 0.6667, 0.2621], ["H", 0.8333, 0.0, 0.2621], ["H", 0.6667, 0.1667, 0.2621], ["H", 0.8333, 0.5, 0.2621], ["H", 0.0, 0.8333, 0.2621], ["H", 0.0, 0.3333, 0.2621], ["O", 0.1745, 0.8369, 0.646], ["O", 0.7012, 0.6637, 0.7008], ["O", 0.2627, 0.499, 0.9072], ["O", 0.0243, 0.856, 0.9088], ["O", 0.0705, 0.4426, 0.7972], ["Ga", 0.3442, 0.9872, 0.7691], ["Ga", 0.6615, 0.3937, 0.8227], ["Ga", 0.3554, 0.6772, 0.8879], ["O", 0.2905, 0.294, 0.7514], ["O", 0.5226, 0.834, 0.6946], ["O", 0.6829, 0.2156, 0.9153], ["O", 0.7803, 0.81, 0.8576], ["Al", 0.5127, 0.198, 0.9378], ["Ga", 0.4602, 0.053, 0.8767], ["O", 0.821, 0.9726, 0.9126], ["Ga", 0.6406, 0.866, 0.844], ["O", 0.5005, 0.6757, 0.8633], ["Al", 0.1549, 0.4721, 0.7058], ["O", 0.4029, 0.0354, 0.9148], ["O", 0.0584, 0.1625, 0.7914], ["O", 0.0904, 0.1522, 0.9067], ["O", 0.1296, 0.4559, 0.7443], ["O", 0.1611, 0.1615, 0.6937], ["Ga", 0.1254, 0.3239, 0.8911], ["O", 0.8178, 0.3203, 0.7447], ["O", 0.5096, 0.8011, 0.8095], ["O", 0.3037, 0.6562, 0.9615], ["O", 0.3716, 0.1751, 0.963], ["O", 0.6708, 0.8377, 0.9649], ["O", 0.4945, 0.812, 0.9149], ["Ga", 0.6311, 0.6264, 0.8768], ["Ga", 0.0282, 0.9877, 0.7724], ["Ga", 0.503, 0.1594, 0.6717], ["Ga", 0.845, 0.7023, 0.8319], ["O", 0.1823, 0.9937, 0.7511], ["Al", 0.1665, 0.6759, 0.6602], ["O", 0.9846, 0.3194, 0.6943], ["O", 0.8458, 0.68, 0.9629], ["Al", 0.8167, 0.3135, 0.7038], ["O", 0.9777, 0.6385, 0.7525], ["O", 0.1005, 0.318, 0.8499], ["Ga", 0.1243, 0.7635, 0.7262], ["O", 0.8441, 0.1742, 0.9634], ["Al", 0.3676, 0.8161, 0.8278], ["Ga", 0.4571, 0.3788, 0.775], ["O", 0.1576, 0.64, 0.6985], ["Ga", 0.8634, 0.6599, 0.6827], ["O", 0.2964, 0.9118, 0.8071], ["Al", 0.0034, 0.146, 0.8304], ["O", 0.8268, 0.5067, 0.9177], ["O", 0.7042, 0.2517, 0.8038], ["Ga", 0.9657, 0.1372, 0.939], ["Ga", 0.0726, 0.4778, 0.8381], ["O", 0.1574, 0.3121, 0.6473], ["Ga", 0.6978, 0.3704, 0.8904], ["O", 0.4605, 0.3201, 0.6981], ["Ga", 0.8414, 0.3488, 0.9385], ["Ga", 0.9842, 0.1499, 0.6747], ["O", 0.0544, 0.035, 0.8497], ["Ga", 0.4715, 0.6663, 0.6695], ["O", 0.0354, 0.8153, 0.6966], ["O", 0.6974, 0.6955, 0.7997], ["O", 0.4776, 0.5047, 0.6477], ["O", 0.4942, 0.9977, 0.9637], ["Al", 0.0061, 0.8363, 0.9481], ["O", 0.265, 0.9559, 0.864], ["O", 0.322, 0.6725, 0.6455], ["Ga", 0.3216, 0.3382, 0.671], ["Al", 0.7557, 0.2136, 0.8388], ["O", 0.013, 0.0033, 0.648], ["Al", 0.1287, 0.8048, 0.8861], ["O", 0.3293, 0.0391, 0.6958], ["O", 0.6984, 0.5181, 0.8576], ["O", 0.479, 0.3274, 0.8114], ["O", 0.6367, 0.3124, 0.6475], ["O", 0.8248, 0.1339, 0.6482], ["Ga", 0.9613, 0.9701, 0.8877], ["O", 0.8858, 0.3865, 0.8516], ["O", 0.9985, 0.9932, 0.9627], ["Ga", 0.6473, 0.1975, 0.765], ["O", 0.8077, 0.0777, 0.8366], ["Ga", 0.141, 0.9229, 0.8322], ["O", 0.5463, 0.3611, 0.9142], ["O", 0.5419, 0.5089, 0.9642], ["O", 0.0162, 0.7452, 0.8533], ["O", 0.5721, 0.0057, 0.7605], ["O", 0.0133, 0.5262, 0.6462], ["Ga", 0.4829, 0.8567, 0.7337], ["Al", 0.6576, 0.8236, 0.9276], ["Ga", 0.1618, 0.9913, 0.6716], ["O", 0.3866, 0.5125, 0.7848], ["O", 0.3011, 0.8245, 0.7449], ["O", 0.9985, 0.8591, 0.8027], ["O", 0.0078, 0.4892, 0.9632], ["Al", 0.1616, 0.4838, 0.943], ["O", 0.8721, 0.8427, 0.7504], ["Al", 0.6736, 0.5211, 0.9383], ["O", 0.1565, 0.3329, 0.9628], ["Ga", 0.3662, 0.8593, 0.9368], ["O", 0.4646, 0.1811, 0.7562], ["O", 0.7948, 0.4719, 0.6988], ["Ga", 0.6259, 0.47, 0.7137], ["Ga", 0.3033, 0.1632, 0.7246], ["O", 0.6367, 0.8263, 0.6474], ["O", 0.674, 0.3375, 0.9639], ["O", 0.5732, 0.755, 0.7477], ["Ga", 0.8124, 0.6558, 0.7716], ["O", 0.1615, 0.8373, 0.9628], ["O", 0.514, 0.0059, 0.6477], ["Ga", 0.1921, 0.3762, 0.7741], ["O", 0.3284, 0.1674, 0.6467], ["O", 0.811, 0.9961, 0.6966], ["Al", 0.5403, 0.6891, 0.7856], ["O", 0.6381, 0.4896, 0.7541], ["Ga", 0.7413, 0.8347, 0.7219], ["Al", 0.6621, 0.995, 0.6721], ["O", 0.6698, 0.6672, 0.9156], ["O", 0.657, 0.1507, 0.6938], ["O", 0.8316, 0.6736, 0.6451], ["O", 0.9999, 0.3383, 0.9189], ["O", 0.5027, 0.9281, 0.8551], ["O", 0.6095, 0.2235, 0.8583], ["O", 0.8296, 0.5525, 0.8047], ["Ga", 0.9798, 0.4724, 0.7647], ["O", 0.2253, 0.738, 0.9057], ["O", 0.324, 0.4999, 0.6925], ["O", 0.2379, 0.6541, 0.8471]]}, "definitions": "The barrier for holes is the channel's valence edge less the insulator's, and that for electrons is the insulator's conduction edge less the channel's. By our own rule, the glass's valence edge passes over one filled level for every 20 anions, which in oxides usually puts it 0.2 to 0.7 eV under the highest, and with nitrogen can put it further. Its conduction edge passes over up to as many empty levels that are spread over fewer than ten atoms.", "run_times": ["r²SCAN and HSE06 on the channel's crystal (8 atoms): 8 s on 16 vCPUs (Intel Xeon).", "melt, quench and vibrations of the glass with PET-MAD, 6 runs (125 atoms): 1,262 to 3,240 s each on 4 vCPUs (AMD EPYC, Intel Xeon).", "r²SCAN relaxation of the glass in the DFT code, 6 runs (125 atoms): 113 to 561 s each on 16 vCPUs (AMD EPYC, Intel Xeon).", "levels of the glass in the DFT code, once with HSE06 and twice with dielectric-dependent PBE0, 6 runs (125 atoms): 274 to 1,217 s each on 16 vCPUs (AMD EPYC, Intel Xeon).", "melt and quench of the insulator on the channel with PET-MAD, 10 runs (295 atoms): 711 to 2,406 s each on 16 vCPUs (AMD EPYC, Intel Xeon).", "r²SCAN relaxation of the stack in the DFT code, 10 runs (391 atoms): 195 to 609 s each on 16 vCPUs (AMD EPYC, Intel Xeon)."]}